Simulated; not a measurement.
{"material": "amorphous Hf₀.₈Al₀.₂O₁.₁₆N₀.₅ on InGaAs₂", "family": "amorphous insulators on silicon, germanium and other cubic channels", "design": {"channel": "InGaAs2", "host": "Hf", "guest": "Al", "share": 0.2, "nitrogen": 0.3}, "what": "one cell of amorphous Hf₀.₈Al₀.₂O₁.₁₆N₀.₅", "formula": "Al8Hf32N20O46", "method": "Quenched from the melt with the learned potential PET-MAD, which also gave the vibrations, and relaxed with its cell in r²SCAN (our DFT code). The gap with vibrations is from one snapshot, so its difference from the gap at rest is noisy. A gap is at Γ. It passes over one filled level for every 20 anions, and up to as many empty ones that are spread over fewer than ten atoms. The optical permittivity is from r²SCAN in VASP.", "check_against_measurements": {"summary": "This method failed its check, against internal photoemission from one group on 12 channels and photoemission from seven groups on silicon. Between channels, a change in the insulator's conduction edge over the channel's valence edge was 0.68 eV off (root mean square), where 0.5 was allowed and predicting no change gives 0.70. A change of insulator was 0.69 eV off for electrons, against 0.64, and 0.87 for holes, against 0.92. Without silica, both were about twice as far off as predicting no change. Against internal photoemission, the conduction edges of insulators other than silica lay 0.5 eV too low on silicon, on average, and 0.5 eV too high on germanium. Barriers for holes were 0.7 eV too high on average, and Al₂O₃'s and HfO₂'s on silicon 0.9 to 2.3 eV too high. Nine of the alloy channels weren't compared, SiGe among them. The channel's gap, which the barrier for electrons subtracts, is unchecked, as are the density, the permittivity and the bonds.", "properties": {}}, "caveats": ["By our own rule, a cell is partly crystallised if its cations' strongest Bragg peak is over half a perfect crystal's. Glassy ones have 0.15 to 0.4 of it, and some lie between.", "The hybrid's gaps of these glasses can miss those of real films by about 2 eV either way. Silica's is 9.9 eV against a measured 8.9 (Afanas'ev and Stesmans, 2000)."], "quench_ps": 13.8, "partly_crystallised": false, "density_g_cm3": 8.547, "optical_permittivity_zz": 4.907, "gap_ev": {"r2scan": 3.334, "hse06": 4.202, "dielectric_dependent_pbe0": 4.575, "dielectric_dependent_pbe0_with_vibrations": 4.565}, "cations": {"Al": {"anions_around": 4.375, "median_bond_angstrom": 1.86}, "Hf": {"anions_around": 6.281, "median_bond_angstrom": 2.138}}, "largest_force_left_ev_angstrom": 0.052, "structure_from_learned_potential": {"lattice_angstrom": [[11.069, 0.0, 0.0], [0.0, 11.069, 0.0], [0.0, 0.0, 11.069]], "sites_fractional": [["Hf", 0.8165, 0.4158, 0.9298], ["Hf", 0.1247, 0.2878, 0.6051], ["Al", 0.0197, 0.2309, 0.9748], ["Hf", 0.1833, 0.9924, 0.5687], ["N", 0.4653, 0.3482, 0.0305], ["Hf", 0.6377, 0.4127, 0.4265], ["Hf", 0.2114, 0.9859, 0.0724], ["Hf", 0.5315, 0.0303, 0.5146], ["N", 0.1844, 0.4305, 0.472], ["O", 0.3842, 0.1134, 0.0389], ["O", 0.3, 0.6982, 0.2402], ["Hf", 0.4986, 0.0589, 0.2056], ["N", 0.6317, 0.1689, 0.1082], ["Hf", 0.6901, 0.6168, 0.1204], ["N", 0.5056, 0.9259, 0.6766], ["O", 0.1524, 0.6948, 0.9516], ["O", 0.7529, 0.2783, 0.3676], ["O", 0.2814, 0.9017, 0.9296], ["N", 0.6491, 0.4397, 0.2234], ["Hf", 0.3305, 0.306, 0.4155], ["O", 0.8341, 0.5077, 0.0863], ["Hf", 0.3013, 0.2695, 0.1116], ["N", 0.5571, 0.6752, 0.6276], ["N", 0.6668, 0.3552, 0.5978], ["O", 0.1028, 0.5418, 0.1626], ["Hf", 0.1395, 0.799, 0.8093], ["Hf", 0.0872, 0.4462, 0.312], ["Hf", 0.5008, 0.2829, 0.667], ["O", 0.4643, 0.1994, 0.507], ["Al", 0.891, 0.2357, 0.4295], ["Al", 0.6812, 0.8836, 0.983], ["N", 0.7898, 0.7852, 0.0819], ["N", 0.8728, 0.2711, 0.0533], ["N", 0.9923, 0.2799, 0.3045], ["N", 0.1926, 0.173, 0.4621], ["O", 0.8056, 0.7067, 0.6138], ["Al", 0.2951, 0.4543, 0.7484], ["O", 0.9177, 0.079, 0.4253], ["O", 0.5079, 0.6445, 0.0783], ["Hf", 0.9412, 0.9042, 0.0443], ["Al", 0.7878, 0.1246, 0.0571], ["O", 0.5581, 0.9973, 0.8986], ["N", 0.0892, 0.8775, 0.1576], ["O", 0.6838, 0.286, 0.859], ["Al", 0.5572, 0.3135, 0.1724], ["Hf", 0.542, 0.1896, 0.9442], ["O", 0.9757, 0.5328, 0.5711], ["Hf", 0.6494, 0.7528, 0.4727], ["O", 0.4218, 0.1693, 0.7983], ["N", 0.4759, 0.4529, 0.7602], ["Hf", 0.7841, 0.2542, 0.6962], ["O", 0.3188, 0.592, 0.6469], ["O", 0.5849, 0.9026, 0.1158], ["O", 0.9389, 0.2449, 0.8247], ["O", 0.6403, 0.7197, 0.2702], ["Hf", 0.0867, 0.1126, 0.3246], ["Hf", 0.8856, 0.628, 0.4489], ["O", 0.3118, 0.3227, 0.6458], ["O", 0.1979, 0.1331, 0.186], ["O", 0.2961, 0.5031, 0.9049], ["N", 0.062, 0.0683, 0.973], ["O", 0.2345, 0.7513, 0.4874], ["O", 0.0647, 0.6448, 0.3844], ["Hf", 0.3902, 0.7972, 0.5856], ["O", 0.4735, 0.7615, 0.4162], ["Hf", 0.6798, 0.9715, 0.7504], ["Hf", 0.7403, 0.8876, 0.2459], ["N", 0.2695, 0.8845, 0.7004], ["O", 0.8483, 0.019, 0.1689], ["O", 0.4613, 0.4444, 0.4814], ["O", 0.7072, 0.576, 0.4462], ["O", 0.9856, 0.867, 0.8705], ["Hf", 0.7006, 0.6425, 0.7421], ["O", 0.9829, 0.4952, 0.8987], ["Hf", 0.1603, 0.783, 0.3063], ["Al", 0.9864, 0.5235, 0.7353], ["O", 0.7021, 0.9168, 0.5673], ["Hf", 0.9835, 0.0427, 0.7938], ["N", 0.5991, 0.9779, 0.3449], ["Hf", 0.1325, 0.5272, 0.9937], ["O", 0.1142, 0.9412, 0.4005], ["N", 0.0258, 0.9177, 0.6433], ["O", 0.0803, 0.6593, 0.7154], ["Hf", 0.4577, 0.774, 0.2259], ["O", 0.6263, 0.1366, 0.6742], ["O", 0.6668, 0.5472, 0.9289], ["Hf", 0.8863, 0.9349, 0.5281], ["O", 0.1306, 0.1264, 0.6985], ["O", 0.3598, 0.9307, 0.2031], ["O", 0.9332, 0.2803, 0.5765], ["N", 0.4406, 0.2339, 0.2642], ["Hf", 0.1555, 0.5969, 0.551], ["O", 0.6848, 0.7982, 0.8372], ["N", 0.7924, 0.0103, 0.9282], ["Al", 0.4697, 0.5385, 0.6161], ["O", 0.8987, 0.4987, 0.3209], ["O", 0.8368, 0.0669, 0.6785], ["Hf", 0.8305, 0.3671, 0.213], ["O", 0.1508, 0.3227, 0.0091], ["O", 0.3638, 0.9651, 0.4929], ["N", 0.8344, 0.8068, 0.393], ["Hf", 0.3901, 0.9869, 0.8091], ["O", 0.2478, 0.3668, 0.2552], ["O", 0.8216, 0.4876, 0.7519], ["Hf", 0.4775, 0.5061, 0.943], ["O", 0.1307, 0.4356, 0.7226]]}, "structure_after_r2scan": {"lattice_angstrom": [[11.078, -0.186, 0.006], [-0.186, 10.889, 0.113], [0.006, 0.113, 11.188]], "sites_fractional": [["Hf", 0.8157, 0.4193, 0.9326], ["Hf", 0.1275, 0.287, 0.6018], ["Al", 0.0191, 0.2332, 0.974], ["Hf", 0.1861, 0.9875, 0.5636], ["N", 0.4677, 0.3473, 0.0299], ["Hf", 0.6392, 0.4081, 0.4288], ["Hf", 0.2049, 0.9887, 0.067], ["Hf", 0.5368, 0.0339, 0.5128], ["N", 0.1879, 0.4342, 0.4705], ["O", 0.3805, 0.109, 0.0452], ["O", 0.3, 0.6767, 0.2497], ["Hf", 0.491, 0.0529, 0.2098], ["N", 0.629, 0.1668, 0.1115], ["Hf", 0.687, 0.6154, 0.1208], ["N", 0.504, 0.9285, 0.6759], ["O", 0.1444, 0.6983, 0.9501], ["O", 0.7538, 0.2748, 0.3721], ["O", 0.2706, 0.9058, 0.9248], ["N", 0.6517, 0.438, 0.2275], ["Hf", 0.3327, 0.3096, 0.4144], ["O", 0.8321, 0.5107, 0.0862], ["Hf", 0.3013, 0.2711, 0.1164], ["N", 0.5642, 0.6779, 0.6286], ["N", 0.6696, 0.3598, 0.6006], ["O", 0.0968, 0.5366, 0.1537], ["Hf", 0.1328, 0.8028, 0.8059], ["Hf", 0.0921, 0.453, 0.3101], ["Hf", 0.502, 0.2836, 0.6684], ["O", 0.4723, 0.2063, 0.5054], ["Al", 0.8914, 0.234, 0.432], ["Al", 0.6706, 0.8846, 0.985], ["N", 0.7797, 0.7878, 0.0841], ["N", 0.8745, 0.2741, 0.0538], ["N", 0.9929, 0.2833, 0.3074], ["N", 0.195, 0.1736, 0.4607], ["O", 0.8126, 0.7192, 0.6143], ["Al", 0.2973, 0.4543, 0.7458], ["O", 0.9185, 0.076, 0.43], ["O", 0.5061, 0.6398, 0.0774], ["Hf", 0.9355, 0.9035, 0.042], ["Al", 0.7847, 0.1253, 0.058], ["O", 0.5517, 0.99, 0.9003], ["N", 0.0854, 0.8723, 0.153], ["O", 0.6845, 0.2857, 0.8623], ["Al", 0.5575, 0.3119, 0.1733], ["Hf", 0.5417, 0.1881, 0.9484], ["O", 0.9763, 0.5368, 0.5698], ["Hf", 0.6499, 0.7508, 0.4707], ["O", 0.4239, 0.1695, 0.8014], ["N", 0.4768, 0.4538, 0.7585], ["Hf", 0.7859, 0.2583, 0.6986], ["O", 0.3232, 0.5949, 0.6407], ["O", 0.574, 0.9006, 0.1187], ["O", 0.9436, 0.2422, 0.8238], ["O", 0.6362, 0.7152, 0.2717], ["Hf", 0.0845, 0.1149, 0.3257], ["Hf", 0.89, 0.6309, 0.4438], ["O", 0.3138, 0.3234, 0.6435], ["O", 0.194, 0.1312, 0.1859], ["O", 0.2986, 0.5094, 0.8991], ["N", 0.0586, 0.0687, 0.9736], ["O", 0.234, 0.7638, 0.4877], ["O", 0.0705, 0.65, 0.38], ["Hf", 0.3913, 0.7953, 0.5872], ["O", 0.4723, 0.756, 0.4206], ["Hf", 0.6772, 0.9693, 0.7511], ["Hf", 0.7372, 0.8899, 0.2466], ["N", 0.2701, 0.8813, 0.6985], ["O", 0.8498, 0.0211, 0.1684], ["O", 0.4658, 0.4487, 0.4807], ["O", 0.7119, 0.5751, 0.4487], ["O", 0.977, 0.8679, 0.8698], ["Hf", 0.7059, 0.6442, 0.7403], ["O", 0.9857, 0.4911, 0.896], ["Hf", 0.1743, 0.7934, 0.2989], ["Al", 0.9901, 0.5192, 0.7329], ["O", 0.6973, 0.9198, 0.5653], ["Hf", 0.9869, 0.0461, 0.7912], ["N", 0.5976, 0.9766, 0.3443], ["Hf", 0.1349, 0.5268, 0.9888], ["O", 0.1126, 0.9425, 0.3977], ["N", 0.0282, 0.9153, 0.6458], ["O", 0.0871, 0.6561, 0.715], ["Hf", 0.4551, 0.7612, 0.2305], ["O", 0.6301, 0.1395, 0.6773], ["O", 0.6684, 0.5478, 0.9278], ["Hf", 0.884, 0.9278, 0.5358], ["O", 0.1371, 0.1241, 0.6962], ["O", 0.3457, 0.9143, 0.2168], ["O", 0.9342, 0.2787, 0.5769], ["N", 0.4372, 0.2312, 0.2644], ["Hf", 0.1574, 0.6009, 0.5473], ["O", 0.6807, 0.7951, 0.8387], ["N", 0.7836, 0.0134, 0.9325], ["Al", 0.473, 0.5398, 0.6136], ["O", 0.9013, 0.5023, 0.3194], ["O", 0.8381, 0.0614, 0.6818], ["Hf", 0.8327, 0.3681, 0.2144], ["O", 0.1549, 0.3219, 0.0097], ["O", 0.3688, 0.9689, 0.4916], ["N", 0.8314, 0.8094, 0.3912], ["Hf", 0.3889, 0.9854, 0.8073], ["O", 0.2513, 0.3716, 0.2555], ["O", 0.8249, 0.4853, 0.7516], ["Hf", 0.4787, 0.5076, 0.9391], ["O", 0.1327, 0.4324, 0.7192]]}, "run_times": ["r²SCAN and HSE06 on the channel's crystal in our DFT code (8 atoms): 279 s on 16 vCPUs (AMD EPYC).", "melt, quench and vibrations of the glass with PET-MAD, 6 runs (106 atoms): 945 to 2,847 s each on 4 vCPUs (AMD EPYC, Intel Xeon).", "r²SCAN relaxation of the glass in our DFT code, 6 runs (106 atoms): 215 to 670 s each on 16 vCPUs (AMD EPYC, Intel Xeon).", "levels of the glass in our DFT code, once with HSE06 and twice with dielectric-dependent PBE0, 6 runs (106 atoms): 436 to 1,176 s each on 16 vCPUs (AMD EPYC, Intel Xeon).", "melt and quench of the insulator on the channel with PET-MAD, 10 runs (247 atoms): 934 to 1,339 s each on 16 vCPUs (AMD EPYC).", "r²SCAN relaxation of the stack in our DFT code, 10 runs (247 atoms): 540 to 1,476 s each on 16 vCPUs (Intel Xeon)."]}